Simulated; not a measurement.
{"formula": "Ba2SrTeO6", "space_group": "C2/m", "property": "band gap under pressure", "method": {"name": "r²SCAN, from cells of slightly less and more volume with the shape and atoms relaxed, at 0 K", "program": "dft", "known_error": "In our tests of r²SCAN on nine mostly stiff crystals without moments, the gap's dE/d ln V was on average 1.0 eV from the measured one and its dE/dP 7 meV per GPa, though a soft crystal's error per GPa can be many times that."}, "notes": ["The slopes leave out spin–orbit coupling, which can change them.", "The remaining notes are on the crystal's structure and ground state.", "The gap in r²SCAN is typically 20 to 30% too narrow, by our tests."], "caution": "Some of these results are doubtful; see the notes after them.", "values": {"gap_slope_with_pressure_meV_per_GPa": 80.4, "gap_slope_with_log_volume_eV": -8.78, "least_direct_gap_slope_with_log_volume_eV": -8.91, "hydrostatic_bulk_modulus_GPa": 109}, "structure": {"cell": {"a": 10.499, "b": 6.054, "c": 6.127, "beta": 125.22}, "sites": [["Ba", "4i", 0.2482, 0, 0.7448], ["Sr", "2a", 0, 0, 0], ["Te", "2d", 0, 0.5, 0.5], ["O", "4i", 0.2786, 0, 0.2214], ["O", "8j", 0.0307, 0.2746, 0.3108]], "relaxed_in": "r²SCAN", "starting_structure": "a calculated one from the Open Quantum Materials Database"}, "ground_state": {"method": "r²SCAN", "program": "dft", "energy_above_hull_meV_per_atom": 0, "band_gap_eV": 4.25, "band_gap_with_spin_orbit_eV": 4.26, "magnetic_order": "none"}, "notes_on_the_results": {"notes": ["With 2% less and more volume (steps of 0.02 in ln V), and the shape and atoms relaxed, the pressure changes by +2.29 and −2.08 GPa, which is a bulk modulus of 109 GPa. Each 1% of volume changes a by 0.32%, b by 0.34% and c by 0.30%, and the angles too.", "The r²SCAN gap changes by +179 meV when squeezed and by −172 meV when stretched, so dE/d ln V is −8.78 eV and dE/dP is 80.4 meV per GPa.", "The least direct gap changes by +182 meV when squeezed and by −175 meV when stretched, so its dE/d ln V is −8.91 eV and its dE/dP is 81.6 meV per GPa.", "Its elastic constants didn't settle whether the structure is mechanically stable, and these results are for it with its symmetry kept."]}, "run_times": {"this_property": ["r²SCAN relaxation in a fixed cell, 7 runs (10 atoms, 6×6×6 k-mesh): from 7 s (1 step) to 13 s (4 steps) on 16 vCPUs (AMD EPYC), summing to 72 s.", "r²SCAN single point with band energies, 3 runs (10 atoms, bands at 73 k-points): from 11 s to 13 s (both of those: 4×4×4 k-mesh) on 4 vCPUs (AMD EPYC), summing to 36 s.", "Together these used 22 vCPU-minutes."]}}